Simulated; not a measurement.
{"formula": "LaAcI5", "space_group": "P2_1/m", "property": "electric field gradients and quadrupole couplings", "method": {"name": "r²SCAN+rVV10", "program": "dft", "known_error": "In our tests on 74 crystals, none a known magnet or with a U, 83 quadrupole couplings lay typically 10% from the measured ones, but small ones can be far off, and in four salts with nearly degenerate d orbitals Fe's Mössbauer splittings were mostly 1.6 to 3 times too large."}, "notes": ["The gradients are for atoms at rest. Vzz is the tensor's principal value of largest size. A coupling is the size of eQVzz/h, for the isotope's tabulated quadrupole moment Q (Stone, IAEA, INDC(NDS)-0833, 2021). A site's number counts its element's sites in the structure's order.", "Spin–orbit coupling is left out, which can move the gradients at and beside I. In our tests it moved some heavy elements' by next to nothing, and Bi's in Bi₂Se₃ by over half.", "We haven't compared a gradient at Ac with measurement, so the known error doesn't cover it.", "The gradients are those of the magnetic state, whose order, uneven filling of the orbitals or slight distortion can give a site a gradient or an asymmetry that the structure's symmetry forbids. Where it makes a site's atoms differ, the largest is given. An NQR line leaves out the hyperfine field of that order, which would split it.", "The remaining notes are on the crystal's structure and ground state.", "r²SCAN+rVV10 can choose the wrong magnetic order, or give one to a crystal that really has none."], "caution": "Some of these results are doubtful; see the notes after them.", "structure": {"cell": {"a": 8.78, "b": 4.496, "c": 14.746, "beta": 89.86}, "sites": [["La", "2e", 0.0875, 0.25, 0.1564], ["Ac", "2e", 0.5796, 0.25, 0.6612], ["I", "2e", 0.1449, 0.25, 0.9292], ["I", "2e", 0.3014, 0.25, 0.4934], ["I", "2e", 0.6685, 0.25, 0.2686], ["I", "2e", 0.6467, 0.25, 0.8855], ["I", "2e", 0.9566, 0.25, 0.6831]], "relaxed_in": "r²SCAN+rVV10", "starting_structure": "a calculated one from the Alexandria database"}, "values": {"sites": {"La": {"Vzz_1e21_V_per_m2": 5.5, "asymmetry": 0.07, "isotope": "139La", "quadrupole_coupling_size_MHz": 27.4, "highest_NQR_line_MHz": 5.87}, "Ac": {"Vzz_1e21_V_per_m2": -7.92, "asymmetry": 0.2}, "I1": {"Vzz_1e21_V_per_m2": 8.97, "asymmetry": 0.93, "Vzz_axis": "at 48° to its shortest bond (to La)", "isotope": "127I", "quadrupole_coupling_size_MHz": 149, "highest_NQR_line_MHz": 39.9}, "I2": {"Vzz_1e21_V_per_m2": 8.11, "asymmetry": 0.74, "Vzz_axis": "along c", "isotope": "127I", "quadrupole_coupling_size_MHz": 135, "highest_NQR_line_MHz": 37.3}, "I3": {"Vzz_1e21_V_per_m2": -18.7, "asymmetry": 0.7, "Vzz_axis": "at 90° to its shortest bond (to Ac)", "isotope": "127I", "quadrupole_coupling_size_MHz": 310, "highest_NQR_line_MHz": 86.3}, "I4": {"Vzz_1e21_V_per_m2": -4.36, "asymmetry": 0.06, "Vzz_axis": "towards a neighbouring Ac", "isotope": "127I", "quadrupole_coupling_size_MHz": 72.6, "highest_NQR_line_MHz": 21.8}, "I5": {"Vzz_1e21_V_per_m2": -4.14, "asymmetry": 0.56, "Vzz_axis": "towards a neighbouring Ac", "isotope": "127I", "quadrupole_coupling_size_MHz": 68.9, "highest_NQR_line_MHz": 19.6}}}, "ground_state": {"method": "r²SCAN+rVV10", "program": "dft", "energy_above_hull_meV_per_atom": 26, "magnetic_order": "antiferromagnetic", "kind_of_order_is_decided_in_this_method": false}, "notes_on_the_results": {"notes": ["By Löwdin's projections, I1's p orbital along the axis of Vzz holds 1.71 electrons, and the two across it 1.78 each on average; I2's p orbital along the axis of Vzz holds 1.69 electrons, and the two across it 1.76 each on average; I3's p orbital along the axis of Vzz holds 1.84 electrons, and the two across it 1.71 each on average. These counts move charge from anions to cations, so they compare only between sites with like neighbours, and to about 0.03 electron. In our tests an imbalance of under 0.2 electron followed the gradient poorly.", "Where the asymmetry is near 1, Vzz's sign and axis say little.", "The remaining notes are on the crystal's structure and ground state.", "The magnetic order is undecided, since the lowest states are too close to rank with confidence.", "The gap depends on the order: in r²SCAN+rVV10 and on the same k-points, another state, with a net moment of 1.0 μB per formula unit, has a gap that is 0.21 eV narrower.", "Where a spin is spread over several atoms, as here, the gap in r²SCAN+rVV10 was typically about half of HSE06's in our tests."]}, "run_times": {"this_property": ["r²SCAN+rVV10 single point with electric field gradients (28 atoms, 40 k-points, spin-polarised): 77 s on 16 vCPUs (AMD EPYC).", "r²SCAN+rVV10 single point (28 atoms, 40 k-points, spin-polarised): 3.5 min on 16 vCPUs (Intel Xeon).", "Together these used 76 vCPU-minutes."]}}